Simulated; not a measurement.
{"formula": "AgGaAl4S8", "space_group": "P-42m", "property": "Bader charges", "method": {"name": "r²SCAN, with Bader's analysis of the density", "program": "our DFT code", "known_error": "In our tests on over 100 crystals, our DFT code's and VASP's mean charges of an element differed by 0.01 e in the median, and by about 0.3 e at most, in perchlorates, where our DFT code's match a calculation with all the electrons."}, "notes": ["Sites are numbered by element in the order of the structure's list, and are given only where an element's atoms differ by 0.05 e or more.", "A Bader charge is not an oxidation state: in a salt it's usually smaller, and in an alloy it also counts how the atoms share the space.", "Our own script averages the atoms' charges, and gives any maximum of the density on a bond between two like atoms of a non-metal or metalloid to those atoms.", "The remaining notes are on the crystal's structure and ground state.", "r²SCAN puts Cu's and Ag's filled d levels too high, so such a compound's gap is typically 0.6 to 1.1 eV too narrow, and can close."], "values": {"mean_charges_e": {"Ag": 0.45, "Ga": 1.32, "Al": 2.34, "S": -1.39}, "charges_of_unlike_sites_e": {"S1": -1.34, "S2": -1.44}, "mean_basin_volumes_Å3": {"Ag": 22.8, "Ga": 12.4, "Al": 5.3, "S": 30.9}}, "structure": {"cell": {"a": 5.198, "c": 11.251}, "sites": [["Ag", "1a", 0, 0, 0], ["Ga", "1b", 0.5, 0.5, 0.5], ["Al", "4m", 0, 0.5, 0.2605], ["S", "4n", 0.2408, 0.2408, 0.3871], ["S", "4n", 0.2595, 0.2595, 0.8501]], "relaxed_in": "r²SCAN", "starting_structure": "a calculated one, made by putting other elements into a structure from the Materials Project or the Crystallography Open Database and relaxing it with the learned potential PET-OMat"}, "ground_state": {"method": "r²SCAN", "program": "our DFT code", "energy_above_hull_meV_per_atom": 16, "magnetic_order": "none"}, "run_times": {"this_property": ["Our DFT code, r²SCAN single point with Bader charges (14 atoms, 128 k-points): 17 s on 4 vCPUs (AMD EPYC)."]}}